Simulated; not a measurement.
{"formula": "C14H14Au2Cl2FeO2", "space_group": "P-1", "property": "Mössbauer parameters", "of": {"nucleus": "57Fe"}, "method": {"name": "r²SCAN+rVV10", "program": "dft", "known_error": "In our tests its isomer shifts missed 37 measured ones by 0.07 mm/s on average, and its splittings were typically a quarter off, but far more in FeSi, FeP and FeSe and where d orbitals are nearly degenerate."}, "notes": ["The parameters are for atoms at rest. Velocities are for the γ ray of 14.41 keV. The splitting has the sign of eQVzz, for the excited level's tabulated quadrupole moment Q of +160 mb (Stone, IAEA, INDC(NDS)-0833, 2021).", "The isomer shift is against α-iron, at room temperature, from the density at the nucleus by a straight line that is fitted to the measured shifts of 37 sites.", "Spin–orbit coupling is left out, which can move the gradients at and beside Au. In our tests it moved some heavy elements' by next to nothing, and Bi's in Bi₂Se₃ by over half."], "caution": "The crystal's structure or ground state is in some doubt; see the notes after the results.", "values": {"sites": {"Fe": {"isomer_shift_mm_per_s": 0.4, "quadrupole_splitting_mm_per_s": 1.57, "Vzz_1e21_V_per_m2": 8.84, "asymmetry": 0.64, "Vzz_axis": "at 35° to its shortest bond (to C)"}}}, "structure": {"cell": {"a": 6.709, "b": 10.131, "c": 12.185, "alpha": 101.46, "beta": 90.36, "gamma": 109.45}, "sites": [["Fe", "2i", 0.213, 0.0372, 0.253], ["Au", "2i", 0.0817, 0.587, 0.2048], ["Au", "2i", 0.3078, 0.3295, 0.7479], ["H", "2i", 0.0248, 0.9002, 0.9063], ["H", "2i", 0.0191, 0.6132, 0.4335], ["H", "2i", 0.0805, 0.0596, 0.5951], ["H", "2i", 0.1725, 0.2211, 0.4514], ["H", "2i", 0.2073, 0.7028, 0.5526], ["H", "2i", 0.2022, 0.3158, 0.2614], ["H", "2i", 0.2637, 0.397, 0.9964], ["H", "2i", 0.2711, 0.5859, 0.439], ["H", "2i", 0.2533, 0.8213, 0.0811], ["H", "2i", 0.3698, 0.317, 0.0902], ["H", "2i", 0.3822, 0.7538, 0.7246], ["H", "2i", 0.482, 0.9354, 0.5808], ["H", "2i", 0.459, 0.097, 0.0699], ["H", "2i", 0.5144, 0.369, 0.9743], ["C", "2i", -0.0101, 0.095, 0.181], ["C", "2i", 0.0387, 0.9879, 0.6528], ["C", "2i", 0.1051, 0.029, 0.7716], ["C", "2i", 0.0907, 0.1584, 0.3713], ["C", "2i", 0.1074, 0.2092, 0.2694], ["C", "2i", 0.1868, 0.6612, 0.4625], ["C", "2i", 0.2164, 0.1735, 0.8296], ["C", "2i", 0.2565, 0.7672, 0.3039], ["C", "2i", 0.3408, 0.9084, 0.1494], ["C", "2i", 0.3572, 0.3291, 1.004], ["C", "2i", 0.3617, 0.896, 0.2646], ["C", "2i", 0.4649, 0.8682, 0.7459], ["C", "2i", 0.4498, 0.0524, 0.1439], ["C", "2i", 0.4803, 0.0371, 0.3295], ["O", "2i", 0.2468, 0.1865, 0.9377], ["O", "2i", 0.2835, 0.7844, 0.4128], ["Cl", "2i", 0.1216, 0.6299, 0.9069], ["Cl", "2i", 0.4127, 0.4962, 0.6368]], "relaxed_in": "r²SCAN+rVV10", "starting_structure": "a measured one from the Crystallography Open Database"}, "ground_state": {"method": "r²SCAN+rVV10", "program": "dft", "energy_above_hull_meV_per_atom": 284, "magnetic_order": "none"}, "notes_on_the_results": {"notes": ["By Löwdin's projections, Fe's d orbitals hold 6.85 electrons, and dxy + dx²−y² − (dxz + dyz)/2 − dz² is +0.54, with z along the axis of Vzz. These counts move charge from anions to cations, so they compare only between sites with like neighbours, and to about 0.03 electron. A positive imbalance makes Vzz more positive, but uneven p orbitals, which aren't counted, often outweigh it.", "The remaining notes are on the crystal's structure and ground state.", "In our tests on crystals of molecules, so narrow a gap in r²SCAN+rVV10 was typically 40 to 50% narrower than HSE06's."]}, "run_times": {"this_property": ["r²SCAN+rVV10 single point with electric field gradients (70 atoms, 64 k-points): 80 s on 16 vCPUs (Intel Xeon).", "r²SCAN+rVV10 single point (70 atoms, 64 k-points): 1.7 min on 16 vCPUs (Intel Xeon).", "Together these used 49 vCPU-minutes."]}}